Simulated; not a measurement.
{"material": "amorphous Sc₀.₇Si₀.₃O₁.₆₅ on Si", "family": "amorphous insulators on silicon, germanium and other cubic channels", "design": {"channel": "Si", "host": "Sc", "guest": "Si", "share": 0.3, "nitrogen": 0}, "what": "one periodic stack of amorphous Sc₀.₇Si₀.₃O₁.₆₅ and Si(001), with two interfaces", "formula": "Sc32O92Si102", "method": "A stack is periodic, with two abrupt interfaces on Si(001), and has no native oxide, interlayer, hydrogen or fixed charge. The insulator has just enough extra anions to take the electrons of the faces' cut bonds. The insulator was melted and quenched between the faces by the learned potential PET-MAD, with every mass set to 25 u, under restraints that keep the channel whole, its back bonds free of anions, the anions apart and the film unpolarised. Then r²SCAN relaxed it for up to about eight steps at one k-point, with the channel's inner planes held, and lined up the two sides by the potentials at their atoms. The insulator's edges are medians over 6 cells of the glass alone, which PET-MAD quenched and r²SCAN relaxed. They are from PBE0 with 1/ε∞ of exact exchange, in one snapshot of PET-MAD's zero-point and 300 K vibrations. The channel's edges are HSE06's at r²SCAN's lattice, with the valence edge raised as spin–orbit coupling raises r²SCAN's. The code is our DFT code, but for the channel's lattice and spin–orbit shift and the glass's ε∞, which are VASP's.", "check_against_measurements": {"summary": "This method failed its check, against internal photoemission from one group on 12 channels and photoemission from seven groups on silicon. Between channels, a change in the insulator's conduction edge over the channel's valence edge was 0.68 eV off (root mean square), where 0.5 was allowed and predicting no change gives 0.70. A change of insulator was 0.69 eV off for electrons, against 0.64, and 0.87 for holes, against 0.92. Without silica, both were about twice as far off as predicting no change. Against internal photoemission, the conduction edges of insulators other than silica lay 0.5 eV too low on silicon, on average, and 0.5 eV too high on germanium. Barriers for holes were 0.7 eV too high on average, and Al₂O₃'s and HfO₂'s on silicon 0.9 to 2.3 eV too high. Nine of the alloy channels weren't compared, SiGe among them. The channel's gap, which the barrier for electrons subtracts, is unchecked, as are the density, the permittivity and the bonds.", "properties": {}}, "caveats": ["The potential feels no long-range field, and it sets where the ions near the interface end up, and so the interface's dipole. Melting eight pairs again in r²SCAN moved their mean barriers by up to 0.7 eV, and the standard errors leave that out.", "A stack has a gap if r²SCAN gives it over 0.3 eV at its one k-point. The others are averaged in, and the mean is unsound if they are the majority.", "By our own rule, a cell is partly crystallised if its cations' strongest Bragg peak is over half a perfect crystal's. Glassy ones have 0.15 to 0.4 of it, and some lie between.", "The hybrid's gaps of these glasses can miss those of real films by about 2 eV either way. Silica's is 9.9 eV against a measured 8.9 (Afanas'ev and Stesmans, 2000)."], "against_photoemission": "This very pair wasn't compared. In the check's Sc₂O₃ on Si, the insulator's conduction edge over the channel's valence edge is 0.33 eV below one group's measured value, and the barrier for holes is 0.51 eV above what follows from that group's gap of the insulator. This design may miss by another amount.", "this_stack": {"electron_barrier_ev": 2.103, "hole_barrier_ev": 3.62, "r2scan_gap_at_one_k_point_ev": 1.168}, "mean_of_all_stacks": {"electron_barrier_ev": 2.138, "hole_barrier_ev": 3.585, "percent_with_a_gap": 100.0}, "partly_crystallised": false, "strongest_bragg_peak_of_the_cations": 0.242, "mean_atom_of_the_channel_faces": {"bonds_to_insulator_anions": 2.0, "bonds_to_insulator_cations": 0.0, "bonds_along_the_face": 0.0, "share_with_under_four_bonds": 0.0}, "largest_force_left_ev_angstrom": 0.059, "quench_ps": 14.1, "structure_from_learned_potential": {"lattice_angstrom": [[10.88, 0.0, 0.0], [0.0, 10.88, 0.0], [0.0, 0.0, 31.801]], "sites_fractional": [["Si", 0.9794, 0.976, 0.4238], ["Si", 0.2731, 0.2745, 0.4266], ["Si", 0.0234, 0.5377, 0.4285], ["Si", 0.2449, 0.7272, 0.4279], ["Si", 0.5325, 0.0208, 0.4295], ["Si", 0.7441, 0.2232, 0.4318], ["Si", 0.4793, 0.4785, 0.4284], ["Si", 0.7797, 0.7672, 0.4289], ["Si", 0.1231, 0.3801, 0.3874], ["Si", 0.3828, 0.1261, 0.3872], ["Si", 0.1332, 0.872, 0.3862], ["Si", 0.3771, 0.6181, 0.383], ["Si", 0.6329, 0.3725, 0.3898], ["Si", 0.874, 0.1211, 0.3836], ["Si", 0.6303, 0.8733, 0.3864], ["Si", 0.8817, 0.6312, 0.3831], ["Si", 0.0008, 0.2519, 0.3435], ["Si", 0.2542, 0.0024, 0.3438], ["Si", 0.0055, 0.7549, 0.3411], ["Si", 0.247, 0.4983, 0.3415], ["Si", 0.5056, 0.2526, 0.3436], ["Si", 0.7488, 0.9985, 0.3413], ["Si", 0.5016, 0.7503, 0.3429], ["Si", 0.7509, 0.5, 0.3441], ["Si", 0.125, 0.125, 0.2994], ["Si", 0.375, 0.375, 0.2994], ["Si", 0.125, 0.625, 0.2994], ["Si", 0.375, 0.875, 0.2994], ["Si", 0.625, 0.125, 0.2994], ["Si", 0.875, 0.375, 0.2994], ["Si", 0.625, 0.625, 0.2994], ["Si", 0.875, 0.875, 0.2994], ["Si", 0.0, 0.0, 0.2566], ["Si", 0.25, 0.25, 0.2566], ["Si", 0.0, 0.5, 0.2566], ["Si", 0.25, 0.75, 0.2566], ["Si", 0.5, 0.0, 0.2566], ["Si", 0.75, 0.25, 0.2566], ["Si", 0.5, 0.5, 0.2566], ["Si", 0.75, 0.75, 0.2566], ["Si", 0.125, 0.375, 0.2138], ["Si", 0.375, 0.125, 0.2138], ["Si", 0.125, 0.875, 0.2138], ["Si", 0.375, 0.625, 0.2138], ["Si", 0.625, 0.375, 0.2138], ["Si", 0.875, 0.125, 0.2138], ["Si", 0.625, 0.875, 0.2138], ["Si", 0.875, 0.625, 0.2138], ["Si", 0.0, 0.25, 0.1711], ["Si", 0.25, 0.0, 0.1711], ["Si", 0.0, 0.75, 0.1711], ["Si", 0.25, 0.5, 0.1711], ["Si", 0.5, 0.25, 0.1711], ["Si", 0.75, 0.0, 0.1711], ["Si", 0.5, 0.75, 0.1711], ["Si", 0.75, 0.5, 0.1711], ["Si", 0.125, 0.125, 0.1283], ["Si", 0.375, 0.375, 0.1283], ["Si", 0.125, 0.625, 0.1283], ["Si", 0.375, 0.875, 0.1283], ["Si", 0.625, 0.125, 0.1283], ["Si", 0.875, 0.375, 0.1283], ["Si", 0.625, 0.625, 0.1283], ["Si", 0.875, 0.875, 0.1283], ["Si", 0.9939, 0.0015, 0.0855], ["Si", 0.2513, 0.2505, 0.0849], ["Si", 0.0046, 0.4918, 0.0852], ["Si", 0.2507, 0.7498, 0.0833], ["Si", 0.502, 0.9931, 0.0852], ["Si", 0.755, 0.2497, 0.0861], ["Si", 0.4964, 0.5022, 0.0841], ["Si", 0.7515, 0.751, 0.0854], ["Si", 0.1325, 0.3741, 0.0387], ["Si", 0.3718, 0.116, 0.0444], ["Si", 0.1095, 0.8702, 0.0434], ["Si", 0.3775, 0.6285, 0.0371], ["Si", 0.6282, 0.3726, 0.0454], ["Si", 0.8732, 0.1259, 0.0405], ["Si", 0.6314, 0.8762, 0.0402], ["Si", 0.8716, 0.6132, 0.0459], ["Si", 0.0286, 0.2197, 0.9992], ["Si", 0.2235, 0.0074, 0.0038], ["Si", 0.9998, 0.7218, 0.002], ["Si", 0.2255, 0.5294, 0.9939], ["Si", 0.5126, 0.2343, 0.0067], ["Si", 0.7217, 0.0326, 0.9964], ["Si", 0.5375, 0.7274, 0.9965], ["Si", 0.7352, 0.5087, 0.0006], ["O", 0.5149, 0.7835, 0.9508], ["O", 0.0998, 0.6772, 0.7627], ["Sc", 0.3538, 0.9216, 0.5144], ["Sc", 0.2004, 0.6179, 0.8895], ["O", 0.4274, 0.2897, 0.7777], ["Sc", 0.1939, 0.0056, 0.7362], ["Sc", 0.8176, 0.5627, 0.5094], ["O", 0.7027, 0.896, 0.5953], ["O", 0.7903, 0.4614, 0.9556], ["Si", 0.1205, 0.1272, 0.4945], ["Si", 0.5765, 0.5544, 0.6402], ["Sc", 0.5335, 0.9739, 0.7522], ["O", 0.9635, 0.1337, 0.6295], ["Sc", 0.8057, 0.0534, 0.5998], ["O", 0.6654, 0.8803, 0.8667], ["Si", 0.9813, 0.1804, 0.6774], ["Sc", 0.5913, 0.2213, 0.8321], ["O", 0.4448, 0.4963, 0.6233], ["O", 0.779, 0.6486, 0.8916], ["O", 0.1704, 0.9715, 0.8897], ["O", 0.3092, 0.7695, 0.8996], ["O", 0.0266, 0.2176, 0.5201], ["O", 0.9244, 0.8368, 0.8852], ["O", 0.54, 0.6767, 0.8466], ["O", 0.6712, 0.3607, 0.7371], ["O", 0.9373, 0.8946, 0.6127], ["Sc", 0.4702, 0.5164, 0.8302], ["O", 0.9439, 0.5197, 0.471], ["O", 0.1543, 0.4074, 0.7579], ["O", 0.4901, 0.9468, 0.4714], ["Sc", 0.3841, 0.3694, 0.9203], ["Sc", 0.7617, 0.1477, 0.7478], ["O", 0.4126, 0.1275, 0.8334], ["O", 0.4246, 0.9847, 0.5688], ["O", 0.6349, 0.1241, 0.4436], ["O", 0.2221, 0.047, 0.6122], ["O", 0.2742, 0.9271, 0.9641], ["Sc", 0.5494, 0.6756, 0.7429], ["Sc", 0.2276, 0.5751, 0.7368], ["O", 0.2505, 0.496, 0.9437], ["O", 0.8718, 0.6403, 0.5626], ["O", 0.9193, 0.7371, 0.6944], ["O", 0.3869, 0.799, 0.6299], ["O", 0.9048, 0.7537, 0.8018], ["O", 0.7312, 0.1426, 0.8641], ["O", 0.612, 0.1343, 0.9876], ["Sc", 0.7064, 0.7477, 0.8208], ["O", 0.3096, 0.657, 0.6869], ["O", 0.4191, 0.5527, 0.7646], ["O", 0.0291, 0.0514, 0.4637], ["O", 0.9167, 0.7477, 0.9599], ["O", 0.5244, 0.5535, 0.4694], ["Sc", 0.7854, 0.4495, 0.7816], ["O", 0.0138, 0.5978, 0.907], ["O", 0.7249, 0.706, 0.4728], ["O", 0.2085, 0.0286, 0.5165], ["O", 0.4809, 0.7715, 0.5348], ["Sc", 0.7936, 0.9887, 0.891], ["Si", 0.9061, 0.7074, 0.9101], ["O", 0.2077, 0.2132, 0.8131], ["O", 0.0407, 0.0538, 0.6984], ["O", 0.2216, 0.8879, 0.6865], ["O", 0.0991, 0.5574, 0.6871], ["O", 0.135, 0.5088, 0.5991], ["O", 0.6083, 0.8261, 0.7759], ["O", 0.6175, 0.1105, 0.7838], ["Si", 0.399, 0.1319, 0.8838], ["O", 0.5128, 0.2657, 0.6754], ["O", 0.6855, 0.6036, 0.7799], ["O", 0.1367, 0.6298, 0.4418], ["O", 0.4098, 0.9852, 0.899], ["O", 0.3771, 0.3744, 0.4418], ["Si", 0.9543, 0.5919, 0.6907], ["Si", 0.8801, 0.2537, 0.522], ["Si", 0.1903, 0.3202, 0.718], ["O", 0.851, 0.2342, 0.694], ["O", 0.9665, 0.0707, 0.8683], ["Sc", 0.5265, 0.831, 0.592], ["O", 0.0872, 0.9358, 0.7808], ["Si", 0.0235, 0.6571, 0.8061], ["O", 0.8764, 0.5043, 0.7242], ["O", 0.4976, 0.488, 0.8968], ["O", 0.6538, 0.157, 0.6246], ["O", 0.9924, 0.2632, 0.9515], ["Sc", 0.5248, 0.3177, 0.6132], ["O", 0.2975, 0.4059, 0.6959], ["O", 0.4368, 0.3208, 0.9752], ["O", 0.811, 0.1507, 0.5491], ["O", 0.3232, 0.7739, 0.4684], ["O", 0.1124, 0.7194, 0.8428], ["O", 0.8801, 0.8737, 0.4416], ["O", 0.6258, 0.41, 0.8305], ["Sc", 0.8815, 0.2313, 0.848], ["O", 0.0497, 0.3109, 0.874], ["O", 0.446, 0.0454, 0.6476], ["Sc", 0.6811, 0.4894, 0.8949], ["Si", 0.2836, 0.909, 0.9142], ["O", 0.3574, 0.0327, 0.7672], ["Sc", 0.766, 0.4034, 0.6851], ["O", 0.1283, 0.1105, 0.9815], ["Sc", 0.5209, 0.734, 0.4785], ["O", 0.6269, 0.0594, 0.7035], ["O", 0.8353, 0.9863, 0.7527], ["Sc", 0.8161, 0.7589, 0.6116], ["O", 0.5063, 0.2282, 0.8946], ["Sc", 0.9431, 0.8544, 0.7464], ["Sc", 0.051, 0.9086, 0.8434], ["O", 0.868, 0.3939, 0.5427], ["Sc", 0.0985, 0.1544, 0.9059], ["O", 0.2094, 0.2198, 0.4683], ["Sc", 0.9478, 0.4195, 0.9183], ["O", 0.1163, 0.6336, 0.9886], ["O", 0.5785, 0.5546, 0.6921], ["O", 0.6287, 0.6793, 0.6199], ["O", 0.8216, 0.3837, 0.8785], ["O", 0.2441, 0.1915, 0.7349], ["Sc", 0.5169, 0.8058, 0.8904], ["O", 0.9851, 0.5154, 0.8144], ["O", 0.2799, 0.1985, 0.9048], ["Si", 0.3454, 0.8015, 0.678], ["O", 0.6317, 0.6118, 0.9881], ["O", 0.3931, 0.2179, 0.5917], ["Si", 0.3639, 0.0764, 0.604], ["Si", 0.5636, 0.1245, 0.6643], ["Sc", 0.0839, 0.9723, 0.6392], ["Sc", 0.486, 0.3861, 0.7277], ["O", 0.2723, 0.4886, 0.851], ["O", 0.6685, 0.4367, 0.6291], ["O", 0.4523, 0.8281, 0.7132], ["Sc", 0.2535, 0.5236, 0.6434], ["O", 0.8149, 0.2662, 0.4748], ["O", 0.7779, 0.9928, 0.9521], ["O", 0.8473, 0.2698, 0.7899], ["Si", 0.3328, 0.174, 0.788], ["Sc", 0.1404, 0.3805, 0.8219], ["O", 0.0825, 0.2902, 0.684], ["O", 0.8876, 0.5414, 0.6464], ["Sc", 0.9629, 0.4953, 0.5899]]}, "structure_after_r2scan": {"lattice_angstrom": [[10.88, 0.0, 0.0], [0.0, 10.88, 0.0], [0.0, 0.0, 31.801]], "sites_fractional": [["Si", 0.9783, 0.977, 0.4233], ["Si", 0.2734, 0.2769, 0.4264], ["Si", 0.0231, 0.5395, 0.4274], ["Si", 0.2427, 0.7285, 0.4274], ["Si", 0.5315, 0.0234, 0.4286], ["Si", 0.7419, 0.2242, 0.4309], ["Si", 0.4794, 0.4797, 0.4287], ["Si", 0.7779, 0.7707, 0.4276], ["Si", 0.1231, 0.3811, 0.3874], ["Si", 0.3817, 0.1281, 0.3871], ["Si", 0.1326, 0.8738, 0.3862], ["Si", 0.377, 0.6194, 0.3834], ["Si", 0.6324, 0.3742, 0.3898], ["Si", 0.874, 0.1227, 0.3835], ["Si", 0.6286, 0.8756, 0.3858], ["Si", 0.8806, 0.6327, 0.3829], ["Si", 0.0014, 0.2525, 0.3432], ["Si", 0.2542, 0.0031, 0.3435], ["Si", 0.0057, 0.7556, 0.341], ["Si", 0.2473, 0.4988, 0.3414], ["Si", 0.5057, 0.2532, 0.3434], ["Si", 0.7496, 0.9996, 0.341], ["Si", 0.5013, 0.7504, 0.3427], ["Si", 0.7511, 0.5004, 0.3437], ["Si", 0.125, 0.125, 0.2994], ["Si", 0.375, 0.375, 0.2994], ["Si", 0.125, 0.625, 0.2994], ["Si", 0.375, 0.875, 0.2994], ["Si", 0.625, 0.125, 0.2994], ["Si", 0.875, 0.375, 0.2994], ["Si", 0.625, 0.625, 0.2994], ["Si", 0.875, 0.875, 0.2994], ["Si", 0.0, 0.0, 0.2566], ["Si", 0.25, 0.25, 0.2566], ["Si", 0.0, 0.5, 0.2566], ["Si", 0.25, 0.75, 0.2566], ["Si", 0.5, 0.0, 0.2566], ["Si", 0.75, 0.25, 0.2566], ["Si", 0.5, 0.5, 0.2566], ["Si", 0.75, 0.75, 0.2566], ["Si", 0.125, 0.375, 0.2138], ["Si", 0.375, 0.125, 0.2138], ["Si", 0.125, 0.875, 0.2138], ["Si", 0.375, 0.625, 0.2138], ["Si", 0.625, 0.375, 0.2138], ["Si", 0.875, 0.125, 0.2138], ["Si", 0.625, 0.875, 0.2138], ["Si", 0.875, 0.625, 0.2138], ["Si", 0.0, 0.25, 0.1711], ["Si", 0.25, 0.0, 0.1711], ["Si", 0.0, 0.75, 0.1711], ["Si", 0.25, 0.5, 0.1711], ["Si", 0.5, 0.25, 0.1711], ["Si", 0.75, 0.0, 0.1711], ["Si", 0.5, 0.75, 0.1711], ["Si", 0.75, 0.5, 0.1711], ["Si", 0.125, 0.125, 0.1283], ["Si", 0.375, 0.375, 0.1283], ["Si", 0.125, 0.625, 0.1283], ["Si", 0.375, 0.875, 0.1283], ["Si", 0.625, 0.125, 0.1283], ["Si", 0.875, 0.375, 0.1283], ["Si", 0.625, 0.625, 0.1283], ["Si", 0.875, 0.875, 0.1283], ["Si", 0.9928, 0.0024, 0.0857], ["Si", 0.2501, 0.2512, 0.0849], ["Si", 0.0025, 0.4935, 0.0853], ["Si", 0.2485, 0.7504, 0.0833], ["Si", 0.5003, 0.9945, 0.0853], ["Si", 0.7534, 0.2512, 0.0864], ["Si", 0.4946, 0.5036, 0.0842], ["Si", 0.7496, 0.7524, 0.0854], ["Si", 0.1289, 0.375, 0.0385], ["Si", 0.3689, 0.1161, 0.0441], ["Si", 0.1062, 0.87, 0.0432], ["Si", 0.3731, 0.6285, 0.0366], ["Si", 0.6252, 0.3732, 0.0458], ["Si", 0.8703, 0.1262, 0.0408], ["Si", 0.6284, 0.8769, 0.0401], ["Si", 0.868, 0.6136, 0.0458], ["Si", 0.0242, 0.221, 0.9998], ["Si", 0.2194, 0.0085, 0.0042], ["Si", 0.9951, 0.7223, 0.0018], ["Si", 0.2191, 0.5306, 0.9939], ["Si", 0.5106, 0.2343, 0.0073], ["Si", 0.7187, 0.0337, 0.997], ["Si", 0.5323, 0.7286, 0.9971], ["Si", 0.7291, 0.5103, 0.0009], ["O", 0.5086, 0.7856, 0.9512], ["O", 0.0982, 0.6803, 0.7642], ["Sc", 0.3506, 0.9246, 0.5131], ["Sc", 0.1905, 0.6196, 0.89], ["O", 0.4181, 0.2975, 0.7774], ["Sc", 0.1878, 0.0101, 0.7362], ["Sc", 0.8107, 0.5627, 0.5054], ["O", 0.6962, 0.8999, 0.5937], ["O", 0.7819, 0.4624, 0.9554], ["Si", 0.1182, 0.1299, 0.4939], ["Si", 0.5714, 0.5586, 0.6391], ["Sc", 0.527, 0.9798, 0.7518], ["O", 0.9549, 0.1325, 0.6301], ["Sc", 0.7989, 0.055, 0.5985], ["O", 0.6556, 0.8819, 0.8671], ["Si", 0.9733, 0.1831, 0.6774], ["Sc", 0.5831, 0.2263, 0.8325], ["O", 0.4394, 0.5001, 0.6228], ["O", 0.7686, 0.6498, 0.8916], ["O", 0.1602, 0.9724, 0.8904], ["O", 0.3009, 0.7714, 0.8992], ["O", 0.0234, 0.2208, 0.5191], ["O", 0.9132, 0.8377, 0.8851], ["O", 0.5329, 0.6774, 0.8461], ["O", 0.6643, 0.3659, 0.7371], ["O", 0.9314, 0.8935, 0.6119], ["Sc", 0.4597, 0.5182, 0.8302], ["O", 0.9428, 0.5185, 0.47], ["O", 0.1447, 0.4117, 0.7567], ["O", 0.4871, 0.9499, 0.4706], ["Sc", 0.3766, 0.3687, 0.9216], ["Sc", 0.7524, 0.1579, 0.7477], ["O", 0.4026, 0.1336, 0.8328], ["O", 0.4171, 0.9892, 0.5688], ["O", 0.6337, 0.1256, 0.444], ["O", 0.2143, 0.049, 0.613], ["O", 0.2699, 0.9297, 0.9639], ["Sc", 0.5444, 0.6811, 0.7422], ["Sc", 0.2205, 0.579, 0.7362], ["O", 0.2433, 0.4958, 0.9435], ["O", 0.8639, 0.6442, 0.5584], ["O", 0.919, 0.7482, 0.6976], ["O", 0.3794, 0.8043, 0.6295], ["O", 0.8986, 0.7634, 0.8015], ["O", 0.7225, 0.1437, 0.8625], ["O", 0.6096, 0.1356, 0.9872], ["Sc", 0.6977, 0.7527, 0.8211], ["O", 0.3055, 0.6615, 0.6868], ["O", 0.4154, 0.5562, 0.7633], ["O", 0.0275, 0.0525, 0.4634], ["O", 0.9105, 0.7488, 0.9599], ["O", 0.5263, 0.5539, 0.47], ["Sc", 0.7828, 0.4579, 0.7811], ["O", 0.003, 0.5981, 0.9063], ["O", 0.722, 0.7084, 0.4713], ["O", 0.2054, 0.0318, 0.5168], ["O", 0.4782, 0.777, 0.534], ["Sc", 0.7842, 0.9907, 0.8915], ["Si", 0.8962, 0.7083, 0.9102], ["O", 0.1989, 0.2194, 0.8123], ["O", 0.0315, 0.0574, 0.6994], ["O", 0.2152, 0.8915, 0.687], ["O", 0.092, 0.5653, 0.6861], ["O", 0.1283, 0.5183, 0.5985], ["O", 0.5984, 0.831, 0.7763], ["O", 0.6062, 0.1195, 0.7829], ["Si", 0.3901, 0.1341, 0.8833], ["O", 0.5088, 0.2733, 0.6744], ["O", 0.6821, 0.6103, 0.7787], ["O", 0.1351, 0.6316, 0.4419], ["O", 0.4005, 0.9871, 0.8975], ["O", 0.3766, 0.3763, 0.4427], ["Si", 0.9479, 0.6046, 0.6888], ["Si", 0.8772, 0.2571, 0.521], ["Si", 0.1826, 0.3247, 0.7169], ["O", 0.8442, 0.24, 0.6938], ["O", 0.9577, 0.073, 0.8688], ["Sc", 0.5198, 0.8368, 0.591], ["O", 0.0809, 0.943, 0.7816], ["Si", 0.0144, 0.6636, 0.8058], ["O", 0.8682, 0.5111, 0.7202], ["O", 0.4872, 0.4873, 0.8958], ["O", 0.6468, 0.1613, 0.6236], ["O", 0.9867, 0.2647, 0.9518], ["Sc", 0.5184, 0.3225, 0.6114], ["O", 0.2895, 0.4109, 0.695], ["O", 0.4364, 0.3215, 0.9752], ["O", 0.8078, 0.1541, 0.5483], ["O", 0.3201, 0.776, 0.4683], ["O", 0.1012, 0.7224, 0.8436], ["O", 0.8791, 0.8753, 0.4415], ["O", 0.6176, 0.415, 0.83], ["Sc", 0.8731, 0.233, 0.8478], ["O", 0.0408, 0.3137, 0.8738], ["O", 0.4383, 0.0518, 0.6477], ["Sc", 0.6721, 0.4896, 0.8949], ["Si", 0.2758, 0.9111, 0.9141], ["O", 0.3508, 0.0397, 0.7666], ["Sc", 0.7536, 0.4089, 0.6849], ["O", 0.124, 0.1122, 0.9819], ["Sc", 0.5177, 0.736, 0.4774], ["O", 0.6202, 0.0666, 0.703], ["O", 0.8234, 0.9965, 0.7546], ["Sc", 0.8096, 0.7584, 0.6073], ["O", 0.4985, 0.229, 0.8942], ["Sc", 0.9357, 0.8687, 0.7471], ["Sc", 0.0414, 0.911, 0.844], ["O", 0.8641, 0.3965, 0.5421], ["Sc", 0.0892, 0.1566, 0.9066], ["O", 0.2082, 0.2211, 0.4678], ["Sc", 0.9387, 0.4202, 0.9192], ["O", 0.1116, 0.6361, 0.9867], ["O", 0.5767, 0.5577, 0.691], ["O", 0.6215, 0.6836, 0.6185], ["O", 0.8123, 0.3829, 0.879], ["O", 0.2373, 0.1968, 0.7343], ["Sc", 0.5082, 0.8044, 0.8909], ["O", 0.9684, 0.5228, 0.8124], ["O", 0.2712, 0.2001, 0.9046], ["Si", 0.3394, 0.8064, 0.6777], ["O", 0.6268, 0.6134, 0.9877], ["O", 0.3848, 0.2223, 0.5922], ["Si", 0.3555, 0.0801, 0.604], ["Si", 0.5569, 0.1309, 0.6636], ["Sc", 0.075, 0.9727, 0.6394], ["Sc", 0.4784, 0.3924, 0.7273], ["O", 0.2594, 0.4948, 0.8491], ["O", 0.6644, 0.4419, 0.6275], ["O", 0.447, 0.834, 0.7126], ["Sc", 0.2466, 0.5309, 0.6426], ["O", 0.811, 0.2708, 0.4742], ["O", 0.7749, 0.9954, 0.9523], ["O", 0.8412, 0.2776, 0.7896], ["Si", 0.3247, 0.1808, 0.7873], ["Sc", 0.1291, 0.3847, 0.8213], ["O", 0.0758, 0.2924, 0.6828], ["O", 0.8839, 0.5715, 0.6423], ["Sc", 0.9573, 0.5052, 0.5871]]}, "definitions": "The barrier for holes is the channel's valence edge less the insulator's, and that for electrons is the insulator's conduction edge less the channel's. By our own rule, the glass's valence edge passes over one filled level for every 20 anions, which in oxides usually puts it 0.2 to 0.7 eV under the highest, and with nitrogen can put it further. Its conduction edge passes over up to as many empty levels that are spread over fewer than ten atoms.", "run_times": ["r²SCAN and HSE06 on the channel's crystal in our DFT code (8 atoms): 26 s on 16 vCPUs (Intel Xeon).", "melt, quench and vibrations of the glass with PET-MAD, 6 runs (106 atoms): 912 to 1,011 s each on 4 vCPUs (Intel Xeon).", "r²SCAN relaxation of the glass in our DFT code, 6 runs (106 atoms): 208 to 504 s each on 16 vCPUs (AMD EPYC, Intel Xeon).", "levels of the glass in our DFT code, once with HSE06 and twice with dielectric-dependent PBE0, 6 runs (106 atoms): 251 to 939 s each on 16 vCPUs (AMD EPYC, Intel Xeon).", "melt and quench of the insulator on the channel with PET-MAD, 10 runs (226 atoms): 924 to 1,342 s each on 16 vCPUs (AMD EPYC).", "r²SCAN relaxation of the stack in our DFT code, 10 runs (226 atoms): 119 to 184 s each on 16 vCPUs (AMD EPYC, Intel Xeon)."]}